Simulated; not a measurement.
{"material": "P4/mmm TiAlN₂(001) [rock salt (100)] on Pnma PtSi(100)", "family": "joints between two conductors", "design": {"substrate": "PtSi", "film": "TiAlN2", "fit": 1}, "method": "One abrupt interface between two stoichiometric slabs in vacuum, at 0 K, with the film strained to the substrate. Indices are on the axes of each space group's standard setting. Each crystal was relaxed beforehand in r²SCAN+rVV10 in VASP. The learned potential PET-MAD ranked its faces and endings, and with D3 chose the arrangement, and but for magnetic metals and some other magnets set the film's thinning and inner displacements and each slab's far face, which DFT holds as they are. r²SCAN+rVV10 in our DFT code (PAW, 480 eV, dipole correction) relaxed up to 6 Å on each side of the interface, and the same atoms of each slab alone, for up to three pairs of endings. The values are those of the pair with the highest work of separation less the cost of its two cuts, which is the potential's less what the bare slabs gain in DFT.", "check_against_measurements": {"summary": "The works were compared with published values for 30 pairs. The 6 pairs of solid elements, whose values rest on estimated surface energies, were 0.27 J/m² off (root mean square), but the 24 of a metal on a carbide, nitride or boride, mostly measured as liquid drops and then raised by 28% (the median by which the solid metals' calculated surface energies exceed their liquids' measured surface tensions), were 1.3 J/m² too high on average, and their differences hardly beat predicting none (1.15 against 1.26 J/m²). The work functions of 41 faces, nearly all of elements, were 0.31 eV off, and 0.11 eV too low on average. Works between other compounds, and the distance, are unchecked. About a fifth of the library was added after this comparison: most of its magnets, ordered alloys and semimetals, every crystal of over 24 atoms, and those with Pr, Nd or a noble gas.", "properties": {"work of separation": {"bar": "missed, with an error in a change of 1.18 J/m², against a bar of 0.45 and 1.44 for predicting no change", "least_change_taken_as_resolved": "1.45 J/m²"}, "contact potential": {"bar": "missed, with an error in a change of 0.41 eV, against a bar of 0.30 and 0.82 for predicting no change", "least_change_taken_as_resolved": "0.45 eV"}}}, "warnings": ["Under this face, TiAlN₂'s ordered cell has planes with unlike shares of Al and Ti, where a random alloy's are alike. So its bare levels and the values belong to this ordering and ending, and needn't be the alloy's.", "TiAlN₂ is a small ordered cell, which stands for a crystal whose mixed atoms are usually disordered.", "Nothing tests how far the two crystals would react in time, or whether this interface could be grown. Other faces, endings or oxygen contents can give very different values."], "substrate": {"formula": "PtSi", "space_group": "Pnma", "lattice_lengths_A": [5.611, 3.606, 5.932], "face": "(100)", "cells_in_the_ending": 1, "outer_planes_before_relaxing": "Si, Pt₂ at 1.0 Å, Si at 2.0 Å, Si at 2.8 Å", "on_the_relaxed_bare_face": "each element's outermost atom lies at a depth of 0.0 Å for Si and 0.8 Å for Pt", "bare_work_function_eV": 5.1}, "film": {"formula": "TiAlN2", "space_group": "P4/mmm", "lattice_lengths_A": [2.923, 2.923, 4.207], "face": "(001)", "cells_in_the_ending": 1, "outer_planes_before_relaxing": "TiN, AlN at 2.1 Å", "on_the_relaxed_bare_face": "each element's outermost atom lies at a depth of 0.0 Å for N, 0.0 Å for Ti and 2.1 Å for Al", "note": "The lattice lengths are the unstrained crystal's, and the bare levels the strained film's.", "bare_work_function_eV": 1.67}, "fit": "10 cells of TiAlN₂(001) on 4 of PtSi(100), with [100] along [001], in 85.6 Å² and 200 atoms; the film is strained by +1.5% and −1.3% in the plane and +0.2% along its normal", "values": {"work_of_separation_J_per_m2": 2.66, "shortest_distance_across_A": 1.88, "contact_potential_eV": -3.43}, "standard_errors": {}, "definitions": {"work_of_separation_J_per_m2": "The energy to part the interface into two relaxed slabs, with the film still strained.", "shortest_distance_across_A": "The shortest distance between an atom of the substrate and one of the film.", "contact_potential_eV": "The film's work function less the substrate's, on the bare faces that join."}, "search": ["the learned potential PET-MAD, with D3's dispersion, relaxed 32 placings of 2 pairs of endings, and has a work of separation of 2.48 J/m² for this one", "PtSi ends, before relaxing and in one cell of its face, in Si, Pt₂ at 1.0 Å, Si at 2.0 Å, Si at 2.8 Å", "TiAlN₂ ends, before relaxing and in one cell of its face, in TiN, AlN at 2.1 Å", "TiAlN₂'s indices are on its ordered cell's axes, and its (001) is the (100) face of its parent rock salt"], "other_endings": ["in the same DFT with TiAlN₂ ending in AlN, TiN at 2.1 Å, which ranks 0.29 J/m² behind: contact potential −2.53 eV and work of separation 2.38 J/m², with a bare work function of 2.57 eV for TiAlN₂ and N–Si nearest across (its joined cell's furthest atom, of Al, moved 1.43 Å; less sure, for a rearranged joined cell and the start of a reaction or of mixing)"], "bonding": "shortest distance across 1.88 Å (N–Si, the film's atom first); contacts within 1.17 times their covalent radii and 0.7 Å of both atoms' shortest: N–Si 2.3 per nm² at 1.88–1.89 Å, Ti–Si 5.8 per nm² at 2.44–2.69 Å, Ti–Pt 12.9 per nm² at 2.70–3.17 Å", "structure": {"cell_A": [[0.0, 5.932, 0.0], [-14.425, 0.0, 0.0], [0.0, 0.0, 40.32]], "symbols": "Si Pt Pt Si Si Pt Pt Si Si Pt Pt Si Si Pt Pt Si Si Pt Pt Si Si Pt Pt Si Si Pt Pt Si Si Pt Pt Si Si Pt Pt Si Si Pt Pt Si Si Pt Pt Si Si Pt Pt Si Si Pt Pt Si Si Pt Pt Si Si Pt Pt Si Si Pt Pt Si Si Pt Pt Si Si Pt Pt Si Si Pt Pt Si Si Pt Pt Si Al N Ti N Al N Ti N Al N Ti N Al N Ti N Al N Ti N Al N Ti N Al N Ti N Al N Ti N Al N Ti N Al N Ti N Al N Ti N Al N Ti N Al N Ti N Al N Ti N Al N Ti N Al N Ti N Al N Ti N Al N Ti N Al N Ti N Al N Ti N Al N Ti N Al N Ti N Al N Ti N Al N Ti N Al N Ti N Al N Ti N Al N Ti N Al N Ti N Al N Ti N Al N Ti N", "substrate_atoms": 80, "positions_from_the_learned_potential_A": [[-9.93, 0.51, 7.45], [-8.12, 1.81, 8.27], [-9.92, 4.21, 8.37], [-8.12, 5.47, 9.21], [-9.92, 2.47, 10.05], [-8.12, 1.11, 11.1], [-9.92, 4.75, 11.19], [-8.12, 3.41, 12.07], [-9.92, 0.49, 12.93], [-8.11, 1.82, 13.9], [-9.92, 4.11, 13.96], [-8.11, 5.44, 14.92], [-9.92, 2.49, 15.74], [-8.13, 1.16, 16.69], [-9.93, 4.78, 16.75], [-8.15, 3.45, 17.78], [-9.95, 0.49, 18.53], [-8.14, 1.74, 19.51], [-10.06, 4.15, 19.55], [-8.16, 5.41, 20.23], [-6.32, 0.51, 7.45], [-4.52, 1.81, 8.27], [-6.32, 4.21, 8.37], [-4.51, 5.47, 9.21], [-6.32, 2.47, 10.05], [-4.51, 1.11, 11.1], [-6.32, 4.75, 11.19], [-4.51, 3.41, 12.07], [-6.31, 0.49, 12.93], [-4.51, 1.82, 13.9], [-6.31, 4.11, 13.96], [-4.51, 5.44, 14.92], [-6.32, 2.5, 15.75], [-4.51, 1.17, 16.68], [-6.32, 4.79, 16.72], [-4.48, 3.46, 17.77], [-6.31, 0.52, 18.54], [-4.47, 1.76, 19.49], [-6.31, 4.1, 19.45], [-4.47, 5.43, 20.19], [-2.71, 0.51, 7.45], [-0.91, 1.81, 8.27], [-2.71, 4.21, 8.37], [-0.91, 5.47, 9.21], [-2.71, 2.47, 10.05], [-0.91, 1.11, 11.1], [-2.71, 4.75, 11.19], [-0.91, 3.41, 12.07], [-2.7, 0.49, 12.93], [-0.9, 1.82, 13.9], [-2.7, 4.11, 13.96], [-0.9, 5.44, 14.92], [-2.71, 2.5, 15.75], [-0.91, 1.16, 16.7], [-2.71, 4.79, 16.76], [-0.89, 3.43, 17.76], [-2.65, 0.49, 18.55], [-0.86, 1.72, 19.55], [-2.56, 4.14, 19.56], [-0.75, 5.49, 20.5], [-13.53, 0.51, 7.45], [-11.73, 1.81, 8.27], [-13.53, 4.21, 8.37], [-11.73, 5.47, 9.21], [-13.53, 2.47, 10.05], [-11.73, 1.11, 11.1], [-13.53, 4.75, 11.19], [-11.73, 3.41, 12.07], [-13.52, 0.49, 12.93], [-11.72, 1.82, 13.9], [-13.52, 4.11, 13.96], [-11.72, 5.44, 14.92], [-13.53, 2.48, 15.73], [-11.74, 1.15, 16.69], [-13.54, 4.77, 16.74], [-11.74, 3.43, 17.73], [-13.51, 0.5, 18.5], [-11.72, 1.73, 19.54], [-13.49, 4.14, 19.52], [-11.82, 5.51, 20.5], [-3.36, 2.71, 32.78], [-1.92, 4.19, 32.87], [-1.92, 4.19, 30.71], [-3.36, 2.7, 30.71], [-3.36, 2.7, 28.63], [-1.92, 4.19, 28.63], [-1.91, 4.19, 26.54], [-3.35, 2.7, 26.57], [-3.38, 2.71, 24.47], [-1.91, 4.2, 24.5], [-2.01, 4.15, 22.36], [-3.38, 2.68, 22.53], [-0.47, 2.71, 32.78], [-13.46, 4.19, 32.87], [-13.46, 4.19, 30.71], [-0.47, 2.7, 30.71], [-0.47, 2.7, 28.63], [-13.46, 4.19, 28.63], [-13.46, 4.2, 26.53], [-0.47, 2.71, 26.56], [-0.47, 2.71, 24.45], [-13.46, 4.23, 24.46], [-13.47, 4.12, 22.3], [-0.5, 2.73, 22.52], [-12.01, 2.71, 32.78], [-10.58, 4.19, 32.87], [-10.57, 4.19, 30.71], [-12.01, 2.7, 30.71], [-12.01, 2.7, 28.63], [-10.57, 4.19, 28.63], [-10.58, 4.19, 26.54], [-12.02, 2.71, 26.56], [-12.02, 2.71, 24.45], [-10.59, 4.2, 24.49], [-10.48, 4.16, 22.34], [-12.0, 2.73, 22.51], [-9.13, 2.71, 32.78], [-7.69, 4.19, 32.87], [-7.69, 4.19, 30.71], [-9.13, 2.7, 30.71], [-9.13, 2.7, 28.63], [-7.69, 4.19, 28.63], [-7.69, 4.18, 26.55], [-9.14, 2.7, 26.57], [-9.12, 2.71, 24.47], [-7.69, 4.18, 24.51], [-7.63, 4.14, 22.31], [-9.1, 2.7, 22.52], [-6.24, 2.71, 32.78], [-4.81, 4.19, 32.87], [-4.8, 4.19, 30.71], [-6.24, 2.7, 30.71], [-6.24, 2.7, 28.63], [-4.8, 4.19, 28.63], [-4.8, 4.18, 26.55], [-6.24, 2.7, 26.59], [-6.24, 2.7, 24.47], [-4.8, 4.18, 24.51], [-4.84, 4.14, 22.28], [-6.24, 2.65, 22.52], [-3.36, 5.67, 32.78], [-1.92, 1.22, 32.87], [-1.92, 1.22, 30.71], [-3.36, 5.67, 30.71], [-3.36, 5.67, 28.63], [-1.92, 1.22, 28.63], [-1.9, 1.22, 26.54], [-3.35, 5.67, 26.58], [-3.37, 5.67, 24.49], [-1.89, 1.22, 24.48], [-1.95, 1.28, 22.34], [-3.34, 5.69, 22.57], [-0.47, 5.67, 32.78], [-13.46, 1.22, 32.87], [-13.46, 1.22, 30.71], [-0.47, 5.67, 30.71], [-0.47, 5.67, 28.63], [-13.46, 1.22, 28.63], [-13.46, 1.22, 26.53], [-0.47, 5.67, 26.57], [-0.47, 5.68, 24.41], [-13.46, 1.2, 24.43], [-13.46, 1.33, 22.19], [-0.48, 5.67, 22.36], [-12.01, 5.67, 32.78], [-10.58, 1.22, 32.87], [-10.57, 1.22, 30.71], [-12.01, 5.67, 30.71], [-12.01, 5.67, 28.63], [-10.57, 1.22, 28.63], [-10.58, 1.22, 26.54], [-12.02, 5.67, 26.57], [-12.02, 5.68, 24.4], [-10.6, 1.22, 24.47], [-10.54, 1.3, 22.31], [-12.01, 5.67, 22.36], [-9.13, 5.67, 32.78], [-7.69, 1.22, 32.87], [-7.69, 1.22, 30.71], [-9.13, 5.67, 30.71], [-9.13, 5.67, 28.63], [-7.69, 1.22, 28.63], [-7.69, 1.22, 26.55], [-9.13, 5.67, 26.58], [-9.12, 5.67, 24.48], [-7.7, 1.22, 24.52], [-7.68, 1.19, 22.35], [-9.16, 5.69, 22.56], [-6.24, 5.67, 32.78], [-4.81, 1.22, 32.87], [-4.8, 1.22, 30.71], [-6.24, 5.67, 30.71], [-6.24, 5.67, 28.63], [-4.8, 1.22, 28.63], [-4.8, 1.22, 26.55], [-6.24, 5.67, 26.58], [-6.24, 5.66, 24.49], [-4.8, 1.22, 24.52], [-4.81, 1.19, 22.34], [-6.25, 5.67, 22.58]], "relaxed_positions_A": [[-9.93, 0.51, 7.45], [-8.12, 1.81, 8.27], [-9.92, 4.21, 8.37], [-8.12, 5.47, 9.21], [-9.92, 2.47, 10.05], [-8.12, 1.11, 11.1], [-9.92, 4.75, 11.19], [-8.12, 3.41, 12.07], [-9.92, 0.49, 12.93], [-8.11, 1.82, 13.9], [-9.92, 4.11, 13.96], [-8.11, 5.44, 14.92], [-9.93, 2.51, 15.75], [-8.13, 1.19, 16.65], [-9.94, 4.81, 16.74], [-8.14, 3.48, 17.79], [-9.92, 0.5, 18.56], [-8.1, 1.74, 19.48], [-10.02, 4.13, 19.58], [-8.13, 5.43, 20.18], [-6.32, 0.51, 7.45], [-4.52, 1.81, 8.27], [-6.32, 4.21, 8.37], [-4.51, 5.47, 9.21], [-6.32, 2.47, 10.05], [-4.51, 1.11, 11.1], [-6.32, 4.75, 11.19], [-4.51, 3.41, 12.07], [-6.31, 0.49, 12.93], [-4.51, 1.82, 13.9], [-6.31, 4.11, 13.96], [-4.51, 5.44, 14.92], [-6.31, 2.51, 15.75], [-4.5, 1.19, 16.65], [-6.31, 4.81, 16.7], [-4.48, 3.48, 17.78], [-6.3, 0.5, 18.53], [-4.5, 1.75, 19.47], [-6.3, 4.08, 19.49], [-4.48, 5.44, 20.17], [-2.71, 0.51, 7.45], [-0.91, 1.81, 8.27], [-2.71, 4.21, 8.37], [-0.91, 5.47, 9.21], [-2.71, 2.47, 10.05], [-0.91, 1.11, 11.1], [-2.71, 4.75, 11.19], [-0.91, 3.41, 12.07], [-2.7, 0.49, 12.93], [-0.9, 1.82, 13.9], [-2.7, 4.11, 13.96], [-0.9, 5.44, 14.92], [-2.69, 2.51, 15.75], [-0.9, 1.18, 16.69], [-2.68, 4.81, 16.74], [-0.89, 3.45, 17.79], [-2.68, 0.5, 18.56], [-0.89, 1.72, 19.54], [-2.59, 4.13, 19.58], [-0.79, 5.5, 20.5], [-13.53, 0.51, 7.45], [-11.73, 1.81, 8.27], [-13.53, 4.21, 8.37], [-11.73, 5.47, 9.21], [-13.53, 2.47, 10.05], [-11.73, 1.11, 11.1], [-13.53, 4.75, 11.19], [-11.73, 3.41, 12.07], [-13.52, 0.49, 12.93], [-11.72, 1.82, 13.9], [-13.52, 4.11, 13.96], [-11.72, 5.44, 14.92], [-13.52, 2.5, 15.74], [-11.73, 1.18, 16.69], [-13.52, 4.79, 16.75], [-11.72, 3.45, 17.78], [-13.52, 0.51, 18.55], [-11.71, 1.72, 19.53], [-13.51, 4.14, 19.57], [-11.8, 5.5, 20.5], [-3.39, 2.71, 32.85], [-1.95, 4.19, 32.93], [-1.94, 4.19, 30.78], [-3.39, 2.71, 30.77], [-3.39, 2.71, 28.7], [-1.94, 4.19, 28.7], [-1.94, 4.2, 26.58], [-3.38, 2.71, 26.62], [-3.42, 2.7, 24.48], [-1.94, 4.21, 24.52], [-2.05, 4.16, 22.33], [-3.42, 2.69, 22.56], [-0.5, 2.71, 32.85], [-13.49, 4.19, 32.93], [-13.48, 4.19, 30.78], [-0.5, 2.71, 30.77], [-0.5, 2.71, 28.7], [-13.48, 4.19, 28.7], [-13.48, 4.22, 26.58], [-0.5, 2.71, 26.61], [-0.5, 2.71, 24.47], [-13.48, 4.23, 24.49], [-13.49, 4.1, 22.27], [-0.53, 2.74, 22.56], [-12.04, 2.71, 32.85], [-10.6, 4.19, 32.93], [-10.6, 4.19, 30.78], [-12.04, 2.71, 30.77], [-12.04, 2.71, 28.7], [-10.6, 4.19, 28.7], [-10.61, 4.2, 26.58], [-12.05, 2.71, 26.61], [-12.04, 2.71, 24.47], [-10.61, 4.22, 24.52], [-10.5, 4.16, 22.32], [-12.02, 2.74, 22.55], [-9.16, 2.71, 32.85], [-7.72, 4.19, 32.93], [-7.71, 4.19, 30.78], [-9.16, 2.71, 30.77], [-9.16, 2.71, 28.7], [-7.71, 4.19, 28.7], [-7.72, 4.19, 26.59], [-9.17, 2.71, 26.62], [-9.13, 2.71, 24.48], [-7.71, 4.19, 24.54], [-7.67, 4.16, 22.22], [-9.12, 2.69, 22.56], [-6.27, 2.71, 32.85], [-4.83, 4.19, 32.93], [-4.83, 4.19, 30.78], [-6.27, 2.71, 30.77], [-6.27, 2.71, 28.7], [-4.83, 4.19, 28.7], [-4.83, 4.19, 26.6], [-6.27, 2.71, 26.64], [-6.27, 2.7, 24.46], [-4.83, 4.19, 24.54], [-4.86, 4.15, 22.2], [-6.27, 2.64, 22.54], [-3.39, 5.68, 32.85], [-1.95, 1.23, 32.93], [-1.94, 1.23, 30.78], [-3.39, 5.68, 30.77], [-3.39, 5.68, 28.7], [-1.94, 1.23, 28.7], [-1.93, 1.22, 26.58], [-3.38, 5.68, 26.63], [-3.4, 5.68, 24.48], [-1.92, 1.22, 24.51], [-1.96, 1.3, 22.28], [-3.36, 5.7, 22.57], [-0.5, 5.68, 32.85], [-13.49, 1.23, 32.93], [-13.48, 1.23, 30.78], [-0.5, 5.68, 30.77], [-0.5, 5.68, 28.7], [-13.48, 1.23, 28.7], [-13.48, 1.22, 26.58], [-0.5, 5.68, 26.63], [-0.49, 5.69, 24.39], [-13.49, 1.21, 24.47], [-13.49, 1.37, 22.11], [-0.49, 5.68, 22.36], [-12.04, 5.68, 32.85], [-10.6, 1.23, 32.93], [-10.6, 1.23, 30.78], [-12.04, 5.68, 30.77], [-12.04, 5.68, 28.7], [-10.6, 1.23, 28.7], [-10.61, 1.22, 26.58], [-12.04, 5.68, 26.63], [-12.05, 5.69, 24.39], [-10.63, 1.22, 24.5], [-10.59, 1.31, 22.27], [-12.05, 5.68, 22.36], [-9.16, 5.68, 32.85], [-7.72, 1.23, 32.93], [-7.71, 1.23, 30.78], [-9.16, 5.68, 30.77], [-9.16, 5.68, 28.7], [-7.71, 1.23, 28.7], [-7.72, 1.23, 26.6], [-9.16, 5.68, 26.63], [-9.15, 5.68, 24.48], [-7.72, 1.22, 24.55], [-7.72, 1.18, 22.25], [-9.19, 5.71, 22.57], [-6.27, 5.68, 32.85], [-4.83, 1.23, 32.93], [-4.83, 1.23, 30.78], [-6.27, 5.68, 30.77], [-6.27, 5.68, 28.7], [-4.83, 1.23, 28.7], [-4.83, 1.23, 26.6], [-6.27, 5.67, 26.64], [-6.27, 5.66, 24.47], [-4.83, 1.22, 24.56], [-4.83, 1.17, 22.25], [-6.27, 5.67, 22.56]], "largest_force_eV_per_A": 0.074}, "run_times": ["structure search with the learned potential PET-MAD and D3 (200 atoms): 418 s on 16 vCPUs (AMD EPYC).", "r²SCAN+rVV10 relaxation of a slab in our DFT code, 5 runs (80 to 200 atoms): 65 to 1,118 s each on 16 vCPUs (AMD EPYC, Intel Xeon).", "r²SCAN+rVV10 single point of a slab in our DFT code, 5 runs (80 to 200 atoms): 26 to 338 s each on 16 vCPUs (AMD EPYC)."]}